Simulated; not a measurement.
{"formula": "YAgP2Se6", "space_group": "P-31c", "property": "spin–orbit splittings at the band edges", "method": {"name": "r²SCAN with spin–orbit coupling", "program": "dft", "known_error": "In our tests on 11 semiconductors with no atom heavier than tellurium, r²SCAN's split-off energies were typically 5% under the measured ones (in Carrier and Wei, arXiv:cond-mat/0403409), while its gaps are usually too narrow, and its spin splittings have had only one test against measurement (Sakano et al., arXiv:1205.3005)."}, "notes": ["The bands, and so the gap, were made self-consistent with spin–orbit coupling, with no atom moved.", "The crystal has an inversion, which with time reversal keeps every level twofold, so no band's spins are split.", "Coordinates of k are in the reciprocal axes of the conventional cell.", "The remaining notes are on the crystal's structure and ground state.", "r²SCAN+rVV10 puts Cu's and Ag's filled d levels too high, so such a compound's gap is typically 0.6 to 1.1 eV too narrow, and can close."], "structure": {"cell": {"a": 6.601, "c": 13.504}, "sites": [["Ag", "2c", "1/3", "2/3", 0.25], ["Y", "2a", 0, 0, 0.25], ["P", "4f", "1/3", "2/3", 0.6663], ["Se", "12i", 0.0195, 0.3477, 0.6173]], "relaxed_in": "r²SCAN+rVV10", "starting_structure": "a guess, made by putting other elements into another crystal's structure, and relaxing or resizing it with learned potentials"}, "values": {"r²SCAN_gap_without_the_coupling_eV": 1.85, "r²SCAN_gap_with_the_coupling_eV": 1.82, "valence_top_at": "near k = (0.2, 0.19, 0.19)", "conduction_bottom_at": "near k = (0.67, −0.33, 0.17)", "valence_spin_splitting_meV": 0, "valence_spin_splitting_coefficient_α_eV_Å": 0, "conduction_spin_splitting_meV": 0, "conduction_spin_splitting_coefficient_α_eV_Å": 0}, "ground_state": {"method": "r²SCAN+rVV10", "program": "dft", "energy_above_hull_meV_per_atom": 0, "magnetic_order": "none"}, "notes_on_the_results": {"notes": ["Without the coupling, neither edge is a threefold level that lies clear of the other bands, so no split-off energy is given."]}, "run_times": {"this_property": ["r²SCAN single point, 2 runs (20 atoms): 17 s (32 k-points) and 29 s (108 k-points) on 4 vCPUs (AMD EPYC).", "r²SCAN single point with band energies, 3 runs (20 atoms, 32 k-points): from 14 s (bands at 40 k-points) to 18 s (bands at 36 k-points) on 16 vCPUs (AMD EPYC), summing to 49 s.", "r²SCAN single point with band energies (20 atoms, 32 k-points, bands at 12 k-points): 24 s on 4 vCPUs (AMD EPYC).", "r²SCAN+SOC single point with band energies (20 atoms, 32 k-points, with a search for the band edges over many further k-points): 31 s on 16 vCPUs (AMD EPYC).", "Together these used 26 vCPU-minutes."]}}